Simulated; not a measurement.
{"fragment": "CH3CH2O", "formula": "C2H5O", "covered_by": "Me-amd*, 5 in the cell, or 3.1 a nm²", "abbreviations": {"Me-amd": "N,N'-dimethylacetamidinate, C4H9N2"}, "face": "Ru(0001)", "about": "Part of a network of reactions for the thermal atomic layer deposition of Ru on itself. The slab was cut from the crystal at rev-vdW-DF2's lattice (a = 2.711, c = 4.276 Å), and is 6.4 Å thick, with its lowest 50% of atoms held. In rev-vdW-DF2's tests of this slab with Cl, CO and an adatom, a finer k-mesh than the energies' moved an energy of adsorption by up to 0.01 eV (0.5%), a wider cell (where the site was the same) by 0.01 eV (0.6%), and more held layers by 0.07 eV (3.3%), where the percentages are of those energies' mean size.", "method": "Plane-wave PAW DFT in our DFT code. rev-vdW-DF2 made the structures and vibrations, from starts that learned potentials proposed, and r²SCAN+rVV10, optB88-vdW and RPBE are single points on those structures. optB88-vdW is close kin to rev-vdW-DF2, so their agreement shows little. RPBE has no dispersion, so it binds large fragments too weakly, to the slab and to each other. A star marks what is adsorbed. Energies are electronic, with no zero-point energy unless they say so. PET-MAD ran with D3 dispersion. The slab is Ru100, with its lowest 50 atoms held, in a cell of 1.59 nm² by 25 Å, with a dipole correction. Its k-mesh is 2×2 shifted for structures and 3×3 shifted for energies, which are extrapolated from a Gaussian smearing of 0.2 eV. Each energy had a search for lower electronic states. rev-vdW-DF2's also tested for a magnet, and the other methods have spin only where it found one. In a bond or a structure the slab's atoms are marked (s) and the layer's (l), and z is from the slab's highest atom under the layer alone. Atoms count as bonded within 1.22 times the sum of their covalent radii plus 0.1 Å, and hollows of different stacking aren't told apart. Wavenumbers are with the slab held still, so by the reduced mass the stretch of a bond to one of its atoms is too low, by up to about half where that atom is much the lighter. The layer is held still too, so the stretch of a heavy atom's bond to one of its light atoms can be several times too low. The layer's copies are spectators, and whatever the equation names is added to them. Every structure has that same count, which stay whole on the slab but are arranged anew, and its energy is taken against the layer alone, as its own search arranged it, which needn't be the lowest way. What is added can squeeze the spectators into the rest of a small cell, which can cost more than on a wide face at this coverage. Only a metal atom that is added, bare or in a complex, may bond to spectators, and not if one of its ligands is their like. Any other bond to one counts as another species, and so as another step. Whether such a layer would form, or last at a process's temperature, isn't tested here.", "the_layer_alone_in_rev-vdW-DF2": {"copies_by_their_bonds": {"N to 1 Ru (×2)": 3, "N to 1 Ru; N to 2 Ru": 2}}, "known_errors": ["Against 9 binding energies of H, O and small molecules on Ru, Rh and Ir, derived from measurements, the mean absolute error was 0.33 eV (29% of the mean size) in rev-vdW-DF2, 0.49 (43%) in r²SCAN+rVV10, 0.33 (29%) in optB88-vdW and 0.29 (25%) in RPBE. In rev-vdW-DF2, all of them were too strong. RPBE's error is mostly that of NH₃ and two alkanes, which it binds too weakly or not at all. In rev-vdW-DF2, 7 differences between them of over 0.2 eV (0.61 on average) were 25% off, and 100% had the right sign. So rev-vdW-DF2 missed our pass mark (0.2 eV and 25%, with differences under 50% off and 85% right in sign). Trends between faces are barely tested. No measured case had a halogen, a precursor or a large ligand, or was on Mo or a compound.", "That check is of clean faces. Among spectators only two values were checked, water's binding among O on Ru and CO's barrier to burning among O on Rh (with 0.44 of a layer, against the measured 0.5), and the mean absolute error was 0.18 eV (20% of the mean size) in rev-vdW-DF2, 0.33 (37%) in r²SCAN+rVV10, 0.18 (21%) in optB88-vdW and 0.27 (30%) in RPBE. These are too few for a pass.", "A lower arrangement may exist. A fragment that is no step's reactant has seldom had such a start.", "Of 161 random states and tops on covered faces, a search twice as long from another seed found one lower by over 0.1 eV for 29 (18%), by 1.12 eV at most, and only a higher one for 25. It found one for 1 of the 2 that had none.", "In 14 random cases with no spin in the narrower cells, VASP's r²SCAN+rVV10 gave the saddles' heights over their two ends within 0.008 eV of this program's on average (1.0% of their mean size), and 0.04 eV at worst."], "search": "The learned potential PET-MAD relaxed 73 starts, and then 32 changes to the lowest. Some were set aside, as a spectator broke up (1 start); it bonded to a spectator (1 start). Another learned potential relaxed the lowest again. DFT relaxed 4 of the proposed structures.", "reaction": "2 CH4(g) + H2O(g) → CH3CH2O* + 2.5 H2(g)", "its_energy_eV": {"covered": {"rev-vdW-DF2": 1.58, "r²SCAN+rVV10": 1.61, "optB88-vdW": 1.39, "RPBE": 3.23, "range": "1.84 eV, 94% of their mean size (0.22 eV without RPBE)", "signs": "agree"}, "clean": {"rev-vdW-DF2": 0.7, "r²SCAN+rVV10": 0.72, "optB88-vdW": 0.62, "RPBE": 1.83}}, "rise_from_the_clean_face_eV": {"rev-vdW-DF2": 0.88, "r²SCAN+rVV10": 0.89, "optB88-vdW": 0.76, "RPBE": 1.4, "range": "0.64 eV, 65% of their mean size (0.13 eV without RPBE)", "signs": "agree"}, "in_rev-vdW-DF2": {"bonded": "O to 2 Ru", "bonded_on_the_clean_face": "O to 3 Ru", "bonds_to_the_slab_Å": {"O8–Ru(s)": [2.14, 2.21]}, "own_bonds_Å": {"C1–H2": 1.1, "C1–H3": 1.1, "C1–H4": 1.1, "C1–C5": 1.52, "C5–H6": 1.1, "C5–H7": 1.1, "C5–O8": 1.43}, "bader_charge_e": -0.54, "bader_charges_e": {"C1": 0.02, "H2": -0.0, "H3": -0.02, "H4": -0.0, "C5": 0.5, "H6": 0.0, "H7": -0.01, "O8": -1.04}, "work_function_eV": {"the_layer_alone": 2.63, "with_it": 2.64}, "wavenumbers_cm-1": "73 139 171 189 200 216 297 470 775 849 1006 1064 1116 1241 1319 1343 1422 1436 1451 2922 2933 2960 3005 3028", "to_the_nearest_spectators_Å": ["H2–H(l) 1.97", "H4–H(l) 2.26", "H4–H(l) 2.32"], "structure_Å": "C1 0.00 0.00 3.96; H2 -0.05 -1.10 3.90; H3 -0.36 0.31 4.95; H4 1.06 0.29 3.87; C5 -0.83 0.65 2.87; H6 -1.90 0.40 2.98; H7 -0.76 1.75 2.94; O8 -0.40 0.25 1.57; Ru(s) -1.53 -0.71 -0.08; Ru(s) -0.25 1.59 -0.10; H(l) -0.94 -2.58 2.96; H(l) 2.76 -1.18 3.78; H(l) 1.66 1.74 2.16"}, "notes": ["Some of the clean face's values are from a cell of another width."], "run_times": ["a search for a fragment's layers with the learned potential PET-MAD (220 atoms): 5,787 s on 16 vCPUs (AMD EPYC).", "anneals by molecular dynamics, and relaxations with a learned potential, and not DFT (175 atoms): 136 s on one shared H100.", "relaxations with a learned potential, and not DFT, 2 runs (175 to 183 atoms): 3 s each on one shared H100.", "rev-vdW-DF2 relaxation of a slab in our DFT code, 8 runs (175 to 183 atoms): 212 to 974 s each on 16 vCPUs (AMD EPYC, Intel Xeon).", "rev-vdW-DF2 single point on a slab in our DFT code, with a search for lower electronic states, 4 runs (175 to 183 atoms): 58 to 1,889 s each on 16 vCPUs (AMD EPYC, Intel Xeon).", "a search for a fragment's poses with the learned potential PET-MAD (108 atoms): 538 s on 16 vCPUs (AMD EPYC).", "a search for a fragment's poses among spectators with the learned potential PET-MAD (183 atoms): 1,439 s on 16 vCPUs (AMD EPYC).", "r²SCAN+rVV10 single point on a slab in our DFT code, with a search for lower electronic states, 2 runs (175 to 183 atoms): 311 to 379 s each on 16 vCPUs (AMD EPYC).", "optB88-vdW single point on a slab in our DFT code, with a search for lower electronic states, 2 runs (175 to 183 atoms): 117 to 289 s each on 16 vCPUs (AMD EPYC, Intel Xeon).", "RPBE single point on a slab in our DFT code, with a search for lower electronic states, 2 runs (175 to 183 atoms): 86 to 228 s each on 16 vCPUs (AMD EPYC, Intel Xeon).", "rev-vdW-DF2 force constants of an adsorbate by finite differences in our DFT code, 2 runs (183 atoms): 929 to 1,318 s each on 16 vCPUs (AMD EPYC, Intel Xeon)."]}